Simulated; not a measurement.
{"formula": "Ba2Au4BiSb3", "space_group": "P-4m2", "property": "Mössbauer parameters", "of": {"nucleus": "121Sb"}, "method": {"name": "r²SCAN+rVV10", "program": "dft", "known_error": "In our tests its isomer shifts missed 16 measured ones by 0.5 mm/s on average, and its quadrupole couplings missed 83 measured ones of various elements, three of them Sb's, by 10% in the median."}, "notes": ["The parameters are for atoms at rest. Velocities are for the γ ray of 37.13 keV. The coupling is eQVzz, for the ground level's tabulated quadrupole moment Q of −543 mb (Stone, IAEA, INDC(NDS)-0833, 2021). A site's number counts its element's sites in the structure's order.", "The isomer shift is against InSb, from the density at the nucleus by a straight line that is fitted to the measured shifts of 16 sites. In our tests that line put InSb itself at +0.47 mm/s, and not at zero. How well it ranks similar crystals hasn't been tested.", "Spin–orbit coupling is left out, which can move the gradients at and beside Au, Bi and Sb. In our tests it moved some heavy elements' by next to nothing, and Bi's in Bi₂Se₃ by over half."], "caution": "Some of these results are doubtful; see the notes after them.", "structure": {"cell": {"a": 4.904, "c": 11.173}, "sites": [["Ba", "2g", 0, 0.5, 0.2351], ["Au", "1a", 0, 0, 0], ["Au", "1b", 0.5, 0.5, 0], ["Au", "2g", 0, 0.5, 0.6369], ["Bi", "1c", 0.5, 0.5, 0.5], ["Sb", "1d", 0, 0, 0.5], ["Sb", "2g", 0, 0.5, 0.8763]], "relaxed_in": "r²SCAN+rVV10", "starting_structure": "a calculated one from the Alexandria database"}, "values": {"sites": {"Sb1": {"isomer_shift_mm_per_s": -2.12, "quadrupole_coupling_mm_per_s": 9.31, "Vzz_1e21_V_per_m2": -21.2, "asymmetry": 0, "Vzz_axis": "along c"}, "Sb2": {"isomer_shift_mm_per_s": 0.51, "quadrupole_coupling_mm_per_s": -0.87, "Vzz_1e21_V_per_m2": 1.99, "asymmetry": 0.4, "Vzz_axis": "along c (towards a neighbouring Au)"}}, "mean_isomer_shift_mm_per_s": -0.36}, "ground_state": {"method": "r²SCAN+rVV10", "program": "dft", "energy_above_hull_meV_per_atom": 9, "magnetic_order": "none"}, "notes_on_the_results": {"notes": ["At Sb2, a coarser mesh of k-points changes the quadrupole coupling by 0.09 mm/s.", "By Löwdin's projections, Sb1's valence shell holds 1.77 s and 3.51 p electrons, of which the p orbital along the axis of Vzz holds 1.33 electrons, and the two across it 1.09 each on average; Sb2's valence shell holds 1.64 s and 3.73 p electrons, of which the p orbital along the axis of Vzz holds 1.23 electrons, and the two across it 1.25 each on average. These counts move charge from anions to cations, so they compare only between sites with like neighbours, and to about 0.03 electron. In our tests such counts followed large changes of a gradient, but not always those of about 10%. In a few test crystals an s electron was worth about −19 mm/s of shift, and a p electron +1."]}, "run_times": {"this_property": ["r²SCAN+rVV10 single point with electric field gradients, 2 runs (10 atoms): 28 s (648 k-points) and 40 s (1,440 k-points) on 16 vCPUs (AMD EPYC).", "r²SCAN+rVV10 single point (10 atoms, 300 k-points): 54 s on 4 vCPUs (AMD EPYC).", "Together these used 22 vCPU-minutes."]}}